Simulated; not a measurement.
{"formula": "Li2Mg2P3O9N", "space_group": "P2_13", "property": "point defect", "of": {"defect": "S on O's site", "site": ["O", "12b", 0.0094, 0.8861, 0.2099]}, "method": {"name": "HSE06 supercell at one k-point, with the atoms held where r²SCAN left them after a search in PBEsol, and corrected for its size", "program": "VASP 6.6.1, with our DFT code for the band gap and the permittivities, and pydefect 0.10.1 for the correction"}, "notes": ["Charges from +2 to −2 were calculated, in a supercell of 68 atoms whose images lie 9.1 Å apart. There, at one mean-value k-point, away from Γ, VASP relaxed 19 defect structures with PBEsol, and then, with r²SCAN, the best at each charge that the defect held. A relaxation stops, often at its first step in the second functional, once it is predicted to gain under 4 meV more in the first or 8 meV in the second, and that gain is counted. One that runs out of steps may have up to 50 meV left. The size correction (after Kumagai and Oba) uses a static permittivity of 6.3. Of three sites it is on the one that is lowest at a charge of 0, by 0.48 and 0.55 eV in PBEsol. Its other charges were started only there, and on another site its levels may differ.", "An electron that might trap itself beside it wasn't sought. Only the nearest neighbours are listed, so longer bonds may be left out.", "The remaining notes are on the crystal's structure and ground state.", "The gap in r²SCAN is typically 20 to 30% too narrow, by our tests."], "caution": "Some of these results are doubtful; see the notes after them.", "values": {"host_band_gap_eV": 7.46, "stable_charges": null, "transition_levels": [{"charges": "+1/0", "above_valence_band_eV": 1.54, "below_conduction_band_eV": 5.91}, {"charges": "0/-2", "above_valence_band_eV": null, "below_conduction_band_eV": null}]}, "structure": {"cell": {"a": 9.107}, "sites": [["Li", "4a", 0.0583, 0.0583, 0.0583], ["Li", "4a", 0.8345, 0.8345, 0.8345], ["Mg", "4a", 0.4018, 0.4018, 0.4018], ["Mg", "4a", 0.5806, 0.5806, 0.5806], ["P", "12b", 0.092, 0.2665, 0.347], ["O", "12b", -0.005, 0.6342, 0.1019], ["O", "12b", 0.0094, 0.8861, 0.2099], ["O", "12b", 0.0389, 0.7999, 0.8233], ["N", "4a", 0.2025, 0.2025, 0.2025]], "relaxed_in": "r²SCAN", "starting_structure": "a calculated one from the Open Quantum Materials Database"}, "ground_state": {"method": "r²SCAN", "program": "our DFT code", "energy_above_hull_meV_per_atom": 1, "magnetic_order": "none"}, "notes_on_the_results": {"notes": ["VASP then ran HSE06 on five of the defect's structures and on the perfect cell, with the atoms held. Those are the states that were stable in r²SCAN or might become so, and the hybrid hasn't tested any other charge. The valence-band top is the perfect cell's highest level, moved by r²SCAN's step from its k-point to the true top, and the gap of 7.5 eV is HSE06's by our DFT code.", "The study in r²SCAN has these doubts. At a charge of −2, but for the move of the conduction-band bottom to HSE06's, electrons are bound hardly more deeply than in the perfect crystal, if at all, and may lie on the host. So that charge isn't counted. Whether a charge more negative than 0 is stable isn't known, since that turns on an energy that this method can't give. The hybrid ran only on its structures, so a level beside a charge of −2 isn't settled here either.", "As the Fermi level rises through the gap, the defect's charge seems to go from +1 to 0, then −2. (+1/0) lies 1.54 eV above the valence-band top and 5.91 eV below the conduction-band bottom. (0/−2) isn't settled, and came out 6.21 eV above the valence-band top and 1.24 eV below the conduction-band bottom. It takes more than one electron at once (negative U), and there the charge −1 lies 0.30 eV higher.", "Counting from the valence-band top, the study from r²SCAN's energies, in the same gap, has (+1/0) at 1.64 eV; (0/−2) at 6.20 eV. Not all of that study's levels are settled.", "At a charge of 0, it has 1 P at 1.96 Å, where O had 1 P at 1.52 Å, and lies 0.5 Å off the site. At a charge of +1, with one unpaired electron and 77% of the atoms' spin on one S, it has 1 P at 2.06 Å, where O had 1 P at 1.52 Å, and lies 0.5 Å off the site, and one Li atom has moved 1.1 Å away from the defect's site. At a charge of −2, it has 1 P at 2.01 Å and 1 Li at 2.38 Å, where O had 1 P at 1.52 Å and 1 Li at 2.14 Å, and lies 1.0 Å off the site, and one N atom has moved 0.9 Å towards the defect's site.", "HSE06 often makes so wide a gap too narrow, by a few tenths of an eV or, in the widest, by over 2 eV, so levels may lie further from one edge or both than is given, and one just inside the true gap may be missed."], "on_the_method": {"known_error": "This sort of defect wasn't checked systematically, but donors' levels deeper than 0.1 eV were 0.3 eV from measured ones on average, and anion vacancies' 0.5 eV."}}, "run_times": {"this_property": ["Our DFT code, r²SCAN single point (68 atoms, 3×3×3 k-mesh): 12 s on 16 vCPUs (Intel Xeon).", "Our DFT code, HSE06 single point with band energies (68 atoms, 2×2×2 k-mesh, bands at 1 k-point): 4.1 min on 16 vCPUs (Intel Xeon).", "Our DFT code, r²SCAN single point with band energies (68 atoms, 32 k-points, bands at 4 k-points): 18 s on 16 vCPUs (Intel Xeon).", "Our DFT code, r²SCAN DFPT Γ-point phonons, permittivity and Born charges with their ground state (68 atoms, 3×3×3 k-mesh, further k-points of its own for the field's response): 9.4 min on 16 vCPUs (Intel Xeon).", "pydefect, finite-size charge corrections, 21 runs: 2 to 3 s each on 4 vCPUs (AMD EPYC), summing to 43 s.", "Its runs, timed or not, include those on the perfect crystal, and the semilocal search for the defect's structures."]}}